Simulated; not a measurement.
{"formula": "GeRuS", "space_group": "Pmn2_1", "property": "dielectric response", "method": {"name": "r²SCAN perturbation theory, at 0 K", "program": "dft"}, "notes": ["In our tests on crystals that have gaps under 1.5 eV and no Pb or Bi, the electronic permittivity was up to 40% off.", "The indices and the reflectance, at normal incidence, hold well below the gap and above the vibrations, and the polarisability is by Clausius and Mossotti's relation. A single permittivity is a mean over directions, and the single index and the reflectance follow from the mean electronic permittivity. The principal indices are listed lowest first, and the birefringence is their spread.", "Tensors have x along a and y in the plane of a and b, and a Born tensor is that of the atom at its site's listed position, with a row for each direction of the field.", "The listed frequencies are harmonic, at Γ and transverse, with each degenerate set given once. Stability away from Γ wasn't calculated.", "The static permittivity is for a cell that keeps its shape, so it leaves out any part from a piezoelectric strain."], "caution": "Some of these results are doubtful; see the notes after them.", "structure": {"cell": {"a": 2.969, "b": 5.312, "c": 6.063}, "sites": [["Ge", "2a", 0, 0.0794, 0], ["Ru", "2a", 0, 0.2752, 0.3592], ["S", "2a", 0, 0.4236, 0.7373]], "relaxed_in": "r²SCAN", "starting_structure": "a calculated one from the Alexandria database"}, "values": {"static_permittivity": 28.4, "electronic_permittivity": 18.3, "ionic_permittivity": 10.1, "refractive_index": 4.28, "principal_refractive_indices": [4.024, 4.273, 4.526], "birefringence": 0.501, "reflectance_below_the_gap": 0.386, "electronic_polarisability_Å3_per_formula_unit": 9.73, "static_permittivity_tensor": [[32.4, 0, 0], [0, 25.4, 0], [0, 0, 27.3]], "electronic_permittivity_tensor": [[16.2, 0, 0], [0, 18.3, 0], [0, 0, 20.5]], "born_charges_e": [{"site": "Ge", "mean": 3.41, "tensor": [[3.14, 0, 0], [0, 3.72, 0.18], [0, 0.17, 3.37]]}, {"site": "Ru", "mean": -4.9, "tensor": [[-5.26, 0, 0], [0, -5.0, -0.14], [0, 1.21, -4.44]]}, {"site": "S", "mean": 1.49, "tensor": [[2.12, 0, 0], [0, 1.28, 0.49], [0, 0.18, 1.07]]}], "infrared_active_frequencies_cm-1": [134, 159, 179, 212, 217, 272, 284, 328, 340, 366, 393, 431], "permittivity_that_each_adds": [4.47, 0.73, 0.71, 0.35, 0.21, 0.91, 1.27, 0.17, 0.94, 0.04, 0.12, 0.16], "other_optical_frequencies_cm-1": [106, 167, 317], "highest_polar_longitudinal_frequency_cm-1": 438}, "ground_state": {"method": "r²SCAN", "program": "dft", "energy_above_hull_meV_per_atom": 20, "magnetic_order": "none"}, "notes_on_the_results": {"notes": ["The k-mesh may be coarse for the vibrations. It wasn't refined further, since a small error in their forces would change the static permittivity by under 4%.", "The least direct gap is only 1.04 eV in r²SCAN, whose gaps are usually too narrow, so the electronic permittivity and the figures that grow with it may be too large. In our tests r²SCAN's ε∞ was 7% above measurement in GaAs, but 29% in Cu₂O, whose band edge has d states.", "Of the 10.1 that the ions add to the mean permittivity, 4.47 comes from the vibration at 134 cm⁻¹ (kinetic energy 65% Ge and 29% Ru), 1.27 from that at 284 cm⁻¹ (67% Ge and 26% Ru) and 0.94 from that at 340 cm⁻¹ (78% S and 22% Ru). The polar vibrations' mean frequency, weighted by what each adds and taken over inverse squares, is 169 cm⁻¹.", "The lowest optical vibration's kinetic energy is 99% Ge, and the highest one's 85% S and 11% Ru.", "The remaining notes are on the crystal's structure and ground state.", "The crystal lies 20 meV per atom above another structure of this formula, one from Alexandria in space group Pmn2_1 too but with its atoms arranged differently.", "At its size, the gap in r²SCAN is typically 20 to 40% too narrow, by our tests, and can be under half the real one."], "on_the_method": {"known_error": "In our tests against measurements, in r²SCAN, electronic permittivities over 5, in transition metals' compounds, were typically 16% too high (12 crystals), and static ones from 20 to 40 were 16% off (20, mostly measured at room temperature)."}}, "run_times": {"this_property": ["r²SCAN DFPT Γ-point phonons, permittivity and Born charges with their ground state (6 atoms, 240 k-points, further k-points of its own for the field's response): 17 s on 16 vCPUs (AMD EPYC)."]}}